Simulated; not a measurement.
{"material": "amorphous Si₉₄Mg₆ oxynitride with 73% N", "nominal_atomic_percent": {"Mg": 2.48, "N": 42.85, "O": 15.85, "Si": 38.82}, "how_its_cells_were_made": "The learned potential PET-MAD-S 1.6 cooled 6 melts of about 100 atoms (starting temperature 3600 to 4200 K) at 79 to 93 K/ps, with its pressure corrected to DFT's, to 45% of their starting temperature, and then to 300 K in a few ps. VASP, in r²SCAN+rVV10 without spin, then relaxed each glass's atoms and volume at 0 K. Springs kept the hot anions from pairing. So fast a quench leaves more disorder than a real glass has, and the composition may really crystallise or unmix.", "cell": "Number 2 of 6. One cell's values scatter about the glass's.", "atoms_in_the_cell": {"Mg": 3, "N": 42, "O": 16, "Si": 38}, "structure": {"method": "A learned potential's quench, last relaxed in r²SCAN+rVV10 by our DFT code.", "cubic_cell_side_angstrom": 10.416, "positions_angstrom": {"Mg": [[0.12, 6.11, 9.07], [8.33, 10.19, 2.97], [5.79, 0.24, 7.26]], "N": [[1.08, 7.87, 2.91], [4.76, 6.04, 0.76], [1.99, 8.38, 6.71], [10.37, 4.12, 0.49], [0.28, 6.72, 5.23], [3.69, 8.36, 1.21], [2.79, 4.15, 1.98], [2.34, 0.83, 0.59], [6.12, 7.84, 2.67], [7.6, 4.75, 0.87], [9.28, 10.14, 9.4], [4.27, 2.51, 6.05], [5.77, 6.7, 7.8], [5.86, 7.59, 5.05], [9.0, 3.24, 2.87], [6.72, 2.97, 4.71], [3.37, 7.37, 9.11], [7.91, 5.74, 4.39], [6.53, 0.52, 9.24], [4.47, 9.23, 7.85], [8.67, 8.39, 3.96], [10.1, 9.95, 6.75], [10.28, 4.02, 5.08], [7.0, 1.28, 2.61], [5.53, 4.88, 3.09], [9.11, 1.37, 4.55], [6.0, 8.31, 10.15], [3.14, 4.15, 4.4], [1.57, 9.77, 8.8], [5.09, 0.23, 1.12], [1.59, 6.31, 0.64], [4.11, 4.43, 7.83], [3.41, 6.2, 5.94], [5.62, 4.98, 5.97], [10.13, 0.1, 1.74], [8.44, 2.44, 9.68], [1.28, 2.1, 3.15], [1.96, 3.42, 6.98], [0.92, 9.55, 4.55], [9.95, 5.74, 2.57], [5.72, 3.09, 0.78], [4.37, 2.0, 3.21]], "O": [[10.14, 2.09, 6.84], [3.65, 6.68, 3.27], [9.83, 7.95, 0.75], [2.5, 10.26, 2.6], [1.53, 5.82, 7.65], [2.21, 4.2, 9.69], [3.14, 1.53, 8.47], [10.05, 7.74, 8.39], [7.94, 0.95, 7.22], [5.8, 0.45, 5.32], [2.2, 0.73, 6.18], [3.65, 8.9, 4.2], [10.06, 4.19, 8.19], [7.76, 9.64, 1.04], [6.7, 4.16, 8.73], [0.66, 1.95, 9.33]], "Si": [[5.38, 7.63, 1.15], [10.33, 8.17, 4.26], [0.38, 7.0, 1.71], [2.53, 4.56, 8.16], [3.52, 10.08, 1.2], [5.05, 7.92, 8.76], [5.68, 4.98, 7.82], [3.2, 6.95, 0.31], [5.05, 6.68, 6.21], [1.67, 4.57, 0.76], [2.16, 8.98, 3.56], [9.35, 9.55, 0.6], [9.71, 5.53, 4.36], [10.3, 9.29, 8.33], [1.19, 0.8, 1.94], [1.92, 0.93, 9.38], [5.54, 1.72, 1.91], [7.81, 2.24, 3.65], [4.76, 7.81, 3.77], [1.26, 9.82, 6.14], [9.11, 4.49, 1.7], [7.31, 7.4, 4.02], [7.1, 3.43, 10.16], [1.8, 6.76, 6.25], [0.28, 3.57, 6.71], [6.36, 9.95, 0.14], [6.55, 4.64, 4.52], [2.86, 8.75, 8.15], [5.86, 4.75, 1.41], [9.24, 0.91, 6.23], [10.0, 3.12, 9.54], [5.28, 1.86, 4.8], [8.1, 0.89, 8.91], [2.94, 1.96, 6.91], [3.88, 4.3, 5.98], [2.86, 2.89, 3.24], [10.22, 2.65, 3.93], [3.77, 5.1, 3.13]]}}, "density": {"method": "The volume that VASP's r²SCAN+rVV10 gave after the learned potential's quench.", "known_error": "It was 4% from the measured density (root mean square) in 45 oxide glasses and dense films.", "g_per_cm3": 2.92}, "thermal_conductivity": {"method": "Calculated by the harmonic theory of Allen and Feldman, in r²SCAN+rVV10 without spin, by our plane-wave PAW DFT code. That relaxed the cell's atoms again at its volume, to 0.003 eV/Å, and found its force constants by perturbation theory, at 500 eV and Γ. They were interpolated to 4×4×4 wavevectors, with the long-ranged forces of the Born charges. A mode's diffusivity sums its couplings to the others by the heat flux, and we gave that sum's delta function a Gaussian's standard deviation of 1.8 meV, which is four spacings of the lower half of the modes. The modes have Bose–Einstein statistics, and the structure is frozen at every temperature. Anharmonicity, the long free paths of sound waves, any electrons' heat and a film's interfaces are left out.", "known_error": "It usually reads low, and it failed its check on films. For about 55 bulk oxide glasses at room temperature, it gave a median 0.8 of the measured value, and 0.65 to 1.1 for eight in ten. About a quarter of those were measured as diffusivities, which we multiplied by our own heat capacities. For 19 oxide and nitride films the median was 0.8 too, but that range was 0.5 to 1.6, and it predicted the changes between one laboratory's films no better than assuming none. In–Zn and In–Ga–Zn oxides read 0.45 to 0.75, and no oxide of Hf or Zr could be checked. Other temperatures are nearly unchecked, and the cold values can be much lower still, as Si₃N₄'s was at 100 K.", "cautions": ["Some of these results are doubtful; see the notes after them."], "at_300_k_w_per_m_k": 1.26, "along_x_y_and_z_at_300_k_w_per_m_k": [1.33, 1.18, 1.26], "by_temperature_w_per_m_k": {"100 K": 0.46, "150 K": 0.743, "200 K": 0.964, "250 K": 1.13, "300 K": 1.26, "400 K": 1.43, "500 K": 1.53, "600 K": 1.6}, "notes_on_the_results": {"cautions": ["In this cell, halving or doubling the Gaussian changes the value at 100 K by 17%."]}}, "dielectric_response": {"method": "Perturbation theory in r²SCAN+rVV10 by our DFT code, on a shifted 2×2×2 mesh, with the ions' part from the harmonic modes at Γ. One soft mode can dominate that part in a cell.", "known_error": "These weren't themselves checked against measurements. In 356 oxide cells both constants were a median 2% above those of a method in VASP, whose static constant erred by about 25% against measured oxides. That one was 1.6 to 1.8 times too high for five of nine films with much La or Zr, and only 0.4 to 0.6 of the four highest measured constants, those of Nb₂O₅, SrTa₂O₆, LaLuO₃ and a bismuth borate.", "electronic_dielectric_constant": 3.59, "static_dielectric_constant": 7.67, "mean_born_charges_e": {"Mg": 2.22, "N": -2.33, "O": -1.98, "Si": 3.23}}, "run_times": ["r²SCAN+rVV10 relaxation, perturbation theory with a field and Allen–Feldman sums in our DFT code (99 atoms): 384 s on 16 vCPUs (AMD EPYC)."]}